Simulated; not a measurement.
{"formula": "V3As", "space_group": "Pm-3n", "property": "surface energy and work function", "of": {"face": "(2 1 1)", "termination": "V, with VAs at 0.48 Å beneath it as cut"}, "method": {"name": "r²SCAN on a slab", "program": "dft", "known_error": "In our r²SCAN tests, work functions were 0.2 eV too low on average and up to 0.7 (37 faces of 16 crystals), and five elements' mean surface energies within 21% of measurement; compounds' are untested."}, "notes": ["The surface stress is rough: in our test on one face of a metal, it went from 0.8 to 1.9 N/m with the mesh and the thickness.", "The cut breaks 36.9 V–V (2.35 to 2.88 Å) and 29.5 V–As (2.63 Å) bonds per nm², for the two new faces together.", "The slab is bare and stoichiometric. A learned potential (PET-OMat) chose its cut and starting positions, from which r²SCAN relaxed it. A reconstruction may have been missed, and no other thickness was tried."], "values": {"surface_energy_J_per_m2": 2.34, "work_function_eV": 3.91, "tensile_surface_stress_averaged_over_directions_N_per_m": 1.9, "outer_atoms_move_out_from_slab_middle_A": {"V": -0.23}}, "structure": {"cell": {"a": 4.704}, "sites": [["V", "6c", 0.25, 0, 0.5], ["As", "2a", 0, 0, 0]], "relaxed_in": "r²SCAN", "starting_structure": "a calculated one from the Materials Project", "slab": {"atoms": 48, "thickness_A": 11.5, "surface_cell": {"a": 6.65, "b": 8.15, "gamma": 90.0}}}, "ground_state": {"method": "r²SCAN", "program": "dft", "energy_above_hull_meV_per_atom": 0, "magnetic_order": "none"}, "run_times": {"this_property": ["The learned potential PET-OMat, first guess at the structure, which DFT may not use (8 atoms): 10 s on 4 vCPUs (AMD EPYC).", "The learned potential PET-OMat, screening and relaxations of candidate slabs, 3 runs (at most 112 atoms): from 38 s (1 face) to 2.5 min (8 faces) on 16 vCPUs, summing to 4.0 min.", "r²SCAN relaxation in a fixed cell, 5 runs (cell with vacuum): from 53 s (24 atoms, 64 k-points, 8 steps) to 2.0 min (64 atoms, 24 k-points, 5 steps) on 16 vCPUs (AMD EPYC), summing to 6.3 min.", "r²SCAN single point, 7 runs: from 11 s (16 atoms, 1,134 k-points) to 2.1 min (64 atoms, 60 k-points, cell with vacuum) on 16 vCPUs (AMD EPYC), summing to 6.5 min.", "r²SCAN single point, 3 runs (8 atoms): from 32 s (2,016 k-points) to 2.7 min (2,142 k-points) on 4 vCPUs (AMD EPYC), summing to 4.9 min.", "Together these used 4.8 vCPU-hours.", "These runs were for 5 cuts of its faces together."]}}